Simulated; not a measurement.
{"material": "amorphous SiO₂/largely crystalline HfO₂ with an oxide layer of 75% Sn and 25% Mo", "family": "dipole layers between amorphous silica and largely crystalline hafnia", "design": {"dopant": "Sn", "codopant": "Mo", "share": 25}, "added_cations_1e14_per_cm2": {"Mo": 1.81, "Sn": 5.44}, "method": "Learned potentials made this structure. NEP89 quenched the two films, and PET-MAD relaxed them, and then, with every mass set to 25 u, melted the middle of the stack at 5000 K, held it at 3200 K for 4.5 ps, cooled it to 1400 K in 9 ps and then to 100 K, and relaxed it. r²SCAN at 500 eV (PAW, Γ point, dipole correction) then relaxed it for up to 12 steps, towards 0.12 eV/Å. Atoms tagged 0 stayed where the potentials put them, and those tagged 2 moved as one body. The undoped stacks' and crystalline oxides' values were calculated beforehand in the DFT code, with the same PAW files. A threshold shift is the vacuum step of a blank, which is the same stack with a layer of HfO₂, less this stack's.", "check_against_measurements": "This method missed its check: for six elements, differences between mean shifts were 0.32 V off, where 0.25 was allowed and predicting no change gives 0.44. That supports a large change's direction, and not its size. The other quantities are unchecked. No measured shift was compared for Mo. No measured shift was compared for Sn.", "limits": "There is no silicon channel, gate metal or fixed charge, and the layer was put at the interface by hand. The potentials have no explicit long-range electrostatics. PET-MAD's energies favour large dipoles more than r²SCAN's do, so it probably exaggerates differences between layers. The slab's free faces can set its gap. The melt's height is fixed by an assumed volume for each oxide, which the added thickness mostly repeats.", "note": "This is one small glass. Its step scatters from glass to glass by 0.6 to 1.2 V, depending on the layer, so only the mean of many is a prediction. A state's shares are as the DFT code divides it among the atoms, and another division would give other shares.", "zero_of_the_shifts": "The blank only adds HfO₂ to HfO₂, which should shift nothing, yet its vacuum step lies 0.26 ± 0.05 V from that of the stack with no layer, for an unknown cause. So the zero of these shifts is unsure by about that much, and those from the blank were mostly more negative than the measured ones. This layer's mean shift is negative from the blank and positive from the stack with no layer, so the calculation doesn't show which way it moves a threshold.", "threshold_shift_of_all_cells_V": {"mean": -0.128, "standard_error": 0.074, "cells": 120, "mean_from_the_stack_with_no_layer": 0.146}, "r2SCAN": {"vacuum_step_hafnia_less_silica_eV": -0.912, "slab_gap_eV": 2.776, "highest_filled_state_shares": {"Si": 0.0, "O": 0.95, "Hf": 0.05, "Sn": 0.0, "Mo": 0.0}, "lowest_empty_state_shares": {"Si": 0.02, "O": 0.41, "Hf": 0.01, "Sn": 0.0, "Mo": 0.56}, "threshold_shift_V": -0.596, "largest_force_left_eV_per_angstrom": 0.101, "dopants": {"Mo": {"effective_coordination_number": 4.06, "oxygen_bond_angstrom": 1.789, "share_of_its_oxygens_on_Si": 0.33, "share_of_its_oxygens_on_Hf": 0.44}, "Sn": {"effective_coordination_number": 4.96, "oxygen_bond_angstrom": 2.024, "share_of_its_oxygens_on_Si": 0.19, "share_of_its_oxygens_on_Hf": 0.74}}, "Si_O_Si_bridges": 44, "oxygens_on_one_Si": 8, "O_O_bonds": 0}, "structure_from_the_learned_potentials": {"cell_angstrom": [10.5, 10.5, 30.0], "elements": "Si O O O O O O Si O Si O O Si O Si Si O O O O O O O Si O Si Si Si O Si O O Si O Si O O O Si Si O O O O O O Si Si O O O O O O Si Si O O O O O Si Si O O O O Si O Si O Si O Hf Hf O Hf Hf Hf O O Hf Hf O O Hf Hf O Hf O O O O O O O Hf O Hf Hf O O O Hf O O O O O O Hf O O Hf O O O Hf O O O Hf O O O Hf O Hf O O O O O O O Hf Hf O Hf Hf O O O O Sn Mo O O O O O O Sn Sn O O O Sn O Mo O Sn O Sn O O O O O O", "tags": "00010101010100010110011010101001110000010110100111100011001011001011111012222121222122121121212221111221221122111111122222211221112121211221211111111111111111111111111111", "positions_angstrom": [[4.192, 7.309, 6.397], [10.113, 2.678, 7.073], [5.676, 0.878, 5.275], [4.364, 3.905, 11.632], [7.445, 2.252, 6.781], [3.469, 5.934, 12.891], [2.158, 2.069, 6.552], [5.578, 8.659, 11.921], [2.629, 6.923, 6.17], [9.966, 3.171, 13.084], [1.363, 6.406, 8.498], [2.288, 5.378, 10.712], [7.486, 5.762, 8.732], [6.693, 7.176, 8.619], [5.198, 10.013, 6.094], [8.128, 0.376, 9.837], [8.448, 8.192, 6.531], [8.595, 5.895, 12.688], [9.231, 8.212, 11.944], [10.499, 6.681, 6.13], [5.989, 3.708, 5.408], [2.274, 2.53, 11.176], [1.055, 7.744, 10.684], [3.377, 1.341, 7.348], [0.745, 9.83, 12.162], [1.363, 6.176, 6.87], [10.475, 0.618, 11.576], [5.959, 2.256, 6.158], [6.299, 10.038, 12.348], [1.162, 3.162, 7.234], [6.44, 9.789, 7.116], [8.687, 3.015, 17.361], [1.099, 6.252, 10.069], [8.925, 0.286, 11.231], [8.837, 1.728, 7.378], [5.156, 6.067, 6.038], [8.263, 9.516, 8.934], [6.666, 4.734, 7.778], [5.213, 7.354, 9.235], [8.891, 5.103, 11.29], [4.788, 8.552, 5.491], [4.456, 1.279, 11.552], [4.72, 6.132, 10.242], [4.737, 2.256, 7.258], [6.611, 0.833, 10.175], [1.644, 3.34, 8.789], [6.424, 5.077, 6.184], [6.009, 0.952, 11.652], [7.658, 5.232, 10.24], [9.057, 3.575, 11.785], [3.824, 1.654, 16.538], [8.926, 6.031, 8.048], [8.643, 1.626, 8.986], [3.774, 10.405, 6.764], [3.589, 2.536, 12.089], [8.162, 7.458, 12.896], [4.245, 7.67, 7.995], [7.83, 5.786, 5.683], [5.258, 8.593, 10.325], [1.404, 4.589, 6.547], [2.56, 7.08, 18.688], [0.365, 8.261, 12.059], [8.938, 6.659, 6.538], [8.978, 0.225, 6.766], [0.043, 1.713, 12.758], [2.813, 1.052, 8.845], [10.217, 5.541, 10.5], [1.84, 2.002, 9.735], [0.565, 1.092, 10.132], [3.761, 5.383, 11.351], [6.632, 7.488, 12.329], [8.029, 9.513, 7.324], [0.908, 1.676, 20.94], [9.606, 1.523, 24.298], [4.358, 9.356, 23.197], [0.86, 7.917, 24.721], [6.107, 1.521, 24.298], [9.687, 5.002, 17.356], [9.606, 6.772, 24.297], [10.143, 6.531, 18.685], [2.608, 8.24, 22.904], [7.856, 9.359, 23.2], [2.608, 6.769, 24.294], [7.64, 8.105, 17.126], [0.854, 5.476, 24.664], [0.857, 4.106, 23.195], [9.548, 5.753, 20.619], [7.852, 5.479, 24.67], [2.6, 5.894, 20.69], [3.043, 2.112, 19.533], [7.858, 2.671, 24.724], [2.571, 4.41, 15.376], [6.108, 2.992, 22.909], [6.296, 2.341, 15.493], [7.858, 7.92, 24.725], [4.356, 7.917, 24.723], [7.856, 4.109, 23.198], [7.708, 0.472, 17.123], [9.824, 0.494, 20.428], [7.747, 3.102, 19.279], [7.792, 4.347, 21.057], [2.607, 2.989, 22.903], [4.355, 2.668, 24.723], [6.128, 6.13, 17.27], [7.852, 0.23, 24.673], [9.595, 0.27, 22.713], [2.636, 4.591, 19.135], [5.899, 2.234, 18.555], [0.86, 2.668, 24.722], [2.603, 0.265, 22.712], [1.116, 3.107, 19.468], [9.524, 10.009, 15.824], [8.167, 8.095, 14.381], [5.59, 0.793, 17.041], [7.867, 5.439, 16.788], [6.295, 4.609, 13.977], [4.279, 8.534, 12.874], [0.858, 9.356, 23.196], [9.606, 8.244, 22.909], [6.102, 0.269, 22.713], [0.854, 0.227, 24.665], [4.357, 4.107, 23.196], [2.604, 5.515, 22.711], [0.627, 1.788, 15.618], [0.844, 6.97, 20.896], [6.107, 6.769, 24.297], [6.101, 5.518, 22.711], [0.733, 8.29, 19.373], [4.445, 4.41, 20.954], [5.725, 7.228, 18.895], [4.358, 0.226, 24.668], [7.941, 6.914, 20.708], [6.108, 8.242, 22.909], [1.023, 3.914, 17.523], [9.595, 5.519, 22.712], [6.184, 6.004, 20.646], [2.566, 0.394, 20.599], [9.607, 2.993, 22.909], [2.607, 1.52, 24.296], [2.38, 5.48, 17.194], [4.357, 5.475, 24.667], [6.675, 2.111, 12.605], [4.257, 7.027, 20.861], [0.947, 4.409, 21.066], [1.401, 5.788, 14.305], [7.001, 3.084, 14.12], [2.724, 6.924, 15.455], [5.611, 6.986, 15.579], [8.856, 3.091, 14.332], [0.61, 4.235, 13.381], [4.186, 9.72, 20.982], [0.444, 5.929, 16.075], [4.267, 7.165, 14.255], [4.468, 3.558, 19.061], [8.156, 1.529, 20.318], [2.344, 9.575, 19.058], [0.832, 7.366, 13.301], [9.626, 1.291, 16.864], [6.333, 4.722, 19.032], [7.832, 9.256, 15.883], [6.225, 9.944, 15.445], [2.445, 2.428, 15.411], [9.644, 9.419, 19.243], [4.175, 8.501, 19.312], [4.388, 4.902, 17.378], [9.603, 4.134, 19.333], [4.951, 9.818, 18.069], [3.296, 2.322, 13.633], [0.052, 1.423, 18.651], [0.903, 9.6, 21.092]]}, "structure_after_r2SCAN": {"cell_angstrom": [10.5, 10.5, 30.0], "elements": "Si O O O O O O Si O Si O O Si O Si Si O O O O O O O Si O Si Si Si O Si O O Si O Si O O O Si Si O O O O O O Si Si O O O O O O Si Si O O O O O Si Si O O O O Si O Si O Si O Hf Hf O Hf Hf Hf O O Hf Hf O O Hf Hf O Hf O O O O O O O Hf O Hf Hf O O O Hf O O O O O O Hf O O Hf O O O Hf O O O Hf O O O Hf O Hf O O O O O O O Hf Hf O Hf Hf O O O O Sn Mo O O O O O O Sn Sn O O O Sn O Mo O Sn O Sn O O O O O O", "tags": "00010101010100010110011010101001110000010110100111100011001011001011111012222121222122121121212221111221221122111111122222211221112121211221211111111111111111111111111111", "positions_angstrom": [[4.192, 7.309, 6.397], [10.113, 2.678, 7.073], [5.676, 0.878, 5.275], [4.416, 3.86, 11.614], [7.445, 2.252, 6.781], [3.554, 5.917, 12.835], [2.158, 2.069, 6.552], [5.668, 8.652, 11.888], [2.629, 6.923, 6.17], [10.114, 3.193, 13.012], [1.363, 6.406, 8.498], [2.34, 5.302, 10.674], [7.486, 5.762, 8.732], [6.693, 7.176, 8.619], [5.198, 10.013, 6.094], [8.159, 0.368, 9.84], [8.448, 8.192, 6.531], [8.663, 5.855, 12.643], [9.39, 8.137, 11.819], [10.499, 6.681, 6.13], [5.989, 3.708, 5.408], [2.315, 2.508, 11.171], [1.267, 7.717, 10.707], [3.377, 1.341, 7.348], [0.819, 9.823, 12.138], [1.363, 6.176, 6.87], [10.516, 0.594, 11.564], [5.959, 2.256, 6.158], [6.352, 10.04, 12.338], [1.162, 3.162, 7.234], [6.44, 9.789, 7.116], [9.025, 2.917, 17.243], [1.18, 6.24, 10.069], [8.965, 0.251, 11.228], [8.837, 1.728, 7.378], [5.156, 6.067, 6.038], [8.263, 9.516, 8.934], [6.666, 4.734, 7.778], [5.213, 7.354, 9.235], [8.963, 5.086, 11.238], [4.788, 8.552, 5.491], [4.508, 1.255, 11.508], [4.763, 6.101, 10.214], [4.737, 2.256, 7.258], [6.643, 0.816, 10.162], [1.644, 3.34, 8.789], [6.424, 5.077, 6.184], [6.057, 0.948, 11.639], [7.702, 5.202, 10.223], [9.196, 3.561, 11.702], [4.073, 1.653, 16.495], [8.926, 6.031, 8.048], [8.643, 1.626, 8.986], [3.774, 10.405, 6.764], [3.636, 2.489, 12.076], [8.302, 7.438, 12.784], [4.245, 7.67, 7.995], [7.83, 5.786, 5.683], [5.265, 8.594, 10.313], [1.404, 4.589, 6.547], [2.954, 6.998, 18.549], [0.511, 8.24, 12.043], [8.938, 6.659, 6.538], [8.978, 0.225, 6.766], [0.094, 1.692, 12.738], [2.813, 1.052, 8.845], [10.271, 5.59, 10.472], [1.85, 2.004, 9.735], [0.575, 1.094, 10.119], [3.814, 5.325, 11.299], [6.775, 7.504, 12.213], [8.029, 9.513, 7.324], [1.289, 1.57, 20.776], [10.01, 1.415, 24.142], [4.763, 9.248, 23.042], [1.264, 7.81, 24.566], [6.512, 1.413, 24.143], [10.053, 4.873, 17.204], [10.01, 6.664, 24.141], [10.557, 6.395, 18.536], [3.012, 8.132, 22.749], [8.26, 9.251, 23.045], [3.012, 6.661, 24.138], [7.899, 8.002, 16.994], [1.258, 5.369, 24.508], [1.262, 3.998, 23.04], [9.952, 5.642, 20.467], [8.256, 5.371, 24.515], [2.982, 5.798, 20.549], [3.429, 2.031, 19.407], [8.263, 2.564, 24.569], [2.899, 4.392, 15.206], [6.512, 2.884, 22.753], [6.518, 2.361, 15.43], [8.263, 7.813, 24.569], [4.761, 7.81, 24.567], [8.26, 4.001, 23.043], [7.989, 0.412, 16.962], [10.207, 0.379, 20.284], [8.113, 2.997, 19.156], [8.184, 4.235, 20.896], [3.012, 2.881, 22.748], [4.76, 2.56, 24.567], [6.538, 6.074, 17.141], [8.257, 0.122, 24.517], [10.0, 0.162, 22.558], [2.995, 4.501, 18.982], [6.254, 2.148, 18.439], [1.264, 2.56, 24.566], [3.007, 0.157, 22.556], [1.491, 2.999, 19.323], [9.815, 9.86, 15.795], [8.353, 8.107, 14.246], [5.846, 0.743, 16.923], [8.254, 5.358, 16.616], [6.36, 4.629, 13.901], [4.42, 8.454, 12.886], [1.262, 9.248, 23.041], [10.01, 8.136, 22.754], [6.507, 0.161, 22.557], [1.258, 0.119, 24.51], [4.762, 3.999, 23.04], [3.008, 5.407, 22.556], [0.84, 1.699, 15.464], [1.233, 6.873, 20.746], [6.512, 6.662, 24.142], [6.506, 5.41, 22.555], [1.122, 8.196, 19.218], [4.849, 4.31, 20.783], [6.103, 7.147, 18.777], [4.762, 0.119, 24.513], [8.341, 6.798, 20.544], [6.513, 8.135, 22.754], [1.445, 3.754, 17.321], [9.999, 5.411, 22.556], [6.573, 5.907, 20.502], [2.959, 0.299, 20.452], [10.011, 2.886, 22.754], [3.012, 1.412, 24.14], [2.753, 5.43, 17.051], [4.761, 5.368, 24.512], [6.754, 2.107, 12.574], [4.642, 6.924, 20.734], [1.345, 4.307, 20.913], [1.68, 5.765, 14.179], [7.144, 3.135, 14.04], [3.016, 6.894, 15.398], [5.943, 6.905, 15.459], [8.996, 3.18, 14.249], [0.778, 4.24, 13.283], [4.582, 9.622, 20.832], [0.769, 5.832, 15.954], [4.55, 7.039, 14.198], [4.831, 3.489, 18.889], [8.54, 1.403, 20.146], [2.722, 9.489, 18.906], [0.938, 7.361, 13.309], [9.92, 1.172, 16.762], [6.721, 4.646, 18.857], [8.091, 9.201, 15.788], [6.469, 9.899, 15.37], [2.635, 2.43, 15.429], [10.035, 9.32, 19.073], [4.556, 8.408, 19.187], [4.751, 4.851, 17.22], [10.002, 4.014, 19.183], [5.292, 9.741, 17.945], [3.382, 2.22, 13.61], [0.424, 1.313, 18.501], [1.297, 9.498, 20.931]]}, "run_times": ["melt and quench of 2 cells with the learned potential PET-MAD, 64 runs (170 atoms): 3,435 to 5,877 s each on 4 vCPUs (AMD EPYC, Intel Xeon).", "r²SCAN relaxation, 128 runs (170 atoms): 149 to 1,060 s each on 16 vCPUs (AMD EPYC, Intel Xeon).", "HSE06 single point, 3 runs (170 atoms): 478 to 799 s each on 16 vCPUs (AMD EPYC, Intel Xeon)."]}